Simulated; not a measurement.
{"formula": "C12H8F6O3", "space_group": "P-1", "property": "Bader charges", "method": {"name": "r²SCAN+rVV10, with Bader's analysis of the density", "program": "our DFT code", "known_error": "In our tests on over 100 crystals, our DFT code's and VASP's mean charges of an element differed by 0.01 e in the median, and by about 0.3 e at most, in perchlorates, where our DFT code's match a calculation with all the electrons."}, "notes": ["Sites are numbered by element in the order of the structure's list, and are given only where an element's atoms differ by 0.05 e or more.", "A Bader charge is not an oxidation state: in a salt it's usually smaller, and in an alloy it also counts how the atoms share the space.", "Our own script averages the atoms' charges, and gives any maximum of the density on a bond between two like atoms of a non-metal or metalloid to those atoms.", "The remaining notes are on the crystal's structure and ground state.", "In a crystal of molecules, the gap in r²SCAN+rVV10 was typically 35 to 45% narrower than by G₀W₀ in our tests."], "structure": {"cell": {"a": 4.736, "b": 9.384, "c": 13.342, "alpha": 75.05, "beta": 83.05, "gamma": 77.61}, "sites": [["C", "2i", 0.0115, 0.4985, 0.3283], ["C", "2i", 0.0199, 0.4454, 0.2387], ["C", "2i", 0.0566, 0.918, 0.7808], ["C", "2i", 0.1506, 0.6107, 0.3343], ["C", "2i", 0.1579, 0.6681, 0.7334], ["C", "2i", 0.1808, 0.5078, 0.1494], ["C", "2i", 0.2266, 0.7559, 0.8035], ["C", "2i", 0.2534, 0.6735, 0.6323], ["C", "2i", 0.3094, 0.6721, 0.2453], ["C", "2i", 0.324, 0.6203, 0.1546], ["C", "2i", 0.3906, 0.1978, 0.9349], ["C", "2i", 0.4286, 0.7704, 0.5546], ["H", "2i", 0.1375, 0.6482, 0.405], ["H", "2i", 0.1922, 0.4727, 0.0776], ["H", "2i", 0.2311, 0.2313, 0.8766], ["H", "2i", 0.2902, 0.695, 0.9532], ["H", "2i", 0.2812, 0.169, 1.0117], ["H", "2i", 0.422, 0.76, 0.2474], ["H", "2i", 0.4551, 0.765, 0.7903], ["H", "2i", 0.4457, 0.8971, 0.08], ["O", "2i", 0.1542, 0.5753, 0.5926], ["O", "2i", 0.1541, 0.6859, 0.9068], ["O", "2i", 0.4772, 0.679, 0.0649], ["F", "2i", 0.1201, 0.9967, 0.685], ["F", "2i", 0.117, 0.9899, 0.8489], ["F", "2i", 0.2331, 0.0754, 0.2084], ["F", "2i", 0.2601, 0.8873, 0.4943], ["F", "2i", 0.4038, 0.3067, 0.5101], ["F", "2i", 0.3984, 0.1743, 0.3988]], "relaxed_in": "r²SCAN+rVV10", "starting_structure": "a measured one from the Crystallography Open Database"}, "values": {"mean_charges_e": {"C": 0.53, "H": 0.15, "O": -1.16, "F": -0.67}, "charges_of_unlike_sites_e": {"C1": 0.43, "C2": 0.01, "C3": 1.84, "C4": 0.04, "C5": 0.05, "C6": 0.02, "C7": 0.64, "C8": 0.5, "C9": -0.02, "C10": 0.47, "C11": 0.44, "C12": 1.9, "H1": 0.11, "H2": 0.12, "H3": 0.06, "H4": 0.63, "H5": 0.07, "H6": 0.07, "H7": 0.09, "H8": 0.04}, "mean_basin_volumes_Å3": {"C": 8.0, "H": 5.4, "O": 14.0, "F": 15.0}}, "ground_state": {"method": "r²SCAN+rVV10", "program": "our DFT code", "energy_above_hull_meV_per_atom": 282, "magnetic_order": "none"}, "notes_on_the_results": {"notes": ["The basins leave out 3% of the cell, where the density is under 0.001 electrons per bohr³.", "The remaining notes are on the crystal's structure and ground state.", "Its volume ends 6% smaller than in the measured structure from which it began. The calculation leaves out thermal and zero-point expansion."]}, "run_times": {"this_property": ["Our DFT code, r²SCAN+rVV10 single point with Bader charges (58 atoms, 80 k-points): 69 s on 16 vCPUs (Intel Xeon)."]}}